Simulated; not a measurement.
{"step": "Ti(N(CH3)2)2Cl2* → Ti(N(CH3)2)Cl2* + N(CH3)2*", "covered_by": "I*, 7 in the cell, or 5.1 a nm²", "face": "C54-TiSi₂(111)", "about": "Part of a network of reactions for the thermal atomic layer deposition of TiSi2 on itself. The slab was cut from the crystal at rev-vdW-DF2's lattice (a = 4.805, b = 8.267, c = 8.541 Å), and is 6.9 Å thick, with its lowest 42% of atoms held and Si outermost. In rev-vdW-DF2 it had the lowest surface energy of 26 endings of 9 low-index faces that aren't polar, each in its smallest cell, at chemical potentials midway between those of the film's equilibria with its two neighbouring solids. In rev-vdW-DF2's tests of this slab with Cl, CO and an adatom, a finer k-mesh than the energies' moved an energy of adsorption by up to 0.01 eV (1.1%), a wider cell (where the site was the same) by 0.006 eV (0.5%), and more held layers by 0.04 eV (3.5%), where the percentages are of those energies' mean size. The film is taken to be this form of the crystal, though it may grow in another, or be amorphous.", "method": "Plane-wave PAW DFT in our DFT code. rev-vdW-DF2 made the structures and vibrations, from starts that learned potentials proposed, and r²SCAN+rVV10, optB88-vdW and RPBE are single points on those structures. optB88-vdW is close kin to rev-vdW-DF2, so their agreement shows little. RPBE has no dispersion, so it binds large fragments too weakly, to the slab and to each other. A star marks what is adsorbed. Energies are electronic, with no zero-point energy unless they say so. PET-MAD ran with D3 dispersion. The slab is Ti24Si48, with its lowest 30 atoms held, in a cell of 1.36 nm² by 27.5 Å, with a dipole correction. Its k-mesh is 2×2 shifted for structures and 3×3 for energies, which are extrapolated from a Gaussian smearing of 0.2 eV. Each energy had a search for lower electronic states. rev-vdW-DF2's also tested for a magnet, and the other methods have spin only where it found one. In a bond or a structure the slab's atoms are marked (s) and the layer's (l), and z is from the slab's highest atom under the layer alone. Atoms count as bonded within 1.22 times the sum of their covalent radii plus 0.1 Å, and hollows of different stacking aren't told apart. Wavenumbers are with the slab held still, so by the reduced mass the stretch of a bond to one of its atoms is too low, by up to about half where that atom is much the lighter. The layer is held still too, so the stretch of a heavy atom's bond to one of its light atoms can be several times too low. The layer's copies are spectators, and whatever the equation names is added to them. Every structure has that same count, which stay whole on the slab but are arranged anew, and its energy is taken against the layer alone, as its own search arranged it, which needn't be the lowest way. What is added can squeeze the spectators into the rest of a small cell, which can cost more than on a wide face at this coverage. Only a metal atom that is added, bare or in a complex, may bond to spectators, and not if one of its ligands is their like. Any other bond to one counts as another species, and so as another step. Whether such a layer would form, or last at a process's temperature, isn't tested here. Each reactant and product is at its lowest found, in a cell of its own with the whole layer. But Ti(N(CH3)2)2Cl2* was sought by landing the free molecule, so a lower form may lie behind a barrier. A path may pass through such a form, and the values still count from the given one.", "the_layer_alone_in_rev-vdW-DF2": {"copies_by_their_bonds": {"I to 1 Si and 1 Ti": 6, "I to 1 Si": 1}}, "search": "The learned potential PET-MAD began 18 scans and 40 guesses with the bonds half made, tried tops in 64 further arrangements of the spectators, and refined the lowest. DFT tried 1 of its lowest paths, and a lower one may exist. Moves between sites, of the spectators too, are taken to be faster than the step.", "known_errors": ["Against 15 barriers of small molecules on Ru, Rh, Ir and NiAl, derived from measurements (three are those of functionals that match molecular beams, one of them RPBE), the mean absolute error was 0.41 eV (46% of the mean size) in rev-vdW-DF2, 0.50 (55%) in r²SCAN+rVV10, 0.35 (39%) in optB88-vdW and 0.16 (18%) in RPBE. On average rev-vdW-DF2 put the 7 from the gas 0.56 eV (77%) too low, the 5 splittings on the surface 0.29 eV (31%) too low and the 3 recombinations 0.28 eV (22%) too high. In rev-vdW-DF2, 29 differences between them of over 0.2 eV (0.87 on average) were 58% off, and 86% had the right sign. So rev-vdW-DF2 missed our pass mark (0.2 eV and 25%, with differences under 50% off and 85% right in sign). RPBE met it. Trends between faces are barely tested. No measured case had a halogen, a precursor or a large ligand, or was on Mo or a silicide.", "In all 26 whole reactions that were checked against tabulated enthalpies (of metal halides, carbonyls and RuO₄), all four methods put the way from the gaseous precursor to the film too far uphill, by a mean 1.6 to 1.9 eV a molecule (47% to 57% of the mean size). Their spread doesn't show this error, and how it's shared among the steps is unknown.", "That check is of clean faces. Among spectators only two values were checked, water's binding among O on Ru and CO's barrier to burning among O on Rh (with 0.44 of a layer, against the measured 0.5), and the mean absolute error was 0.18 eV (20% of the mean size) in rev-vdW-DF2, 0.33 (37%) in r²SCAN+rVV10, 0.18 (21%) in optB88-vdW and 0.27 (30%) in RPBE. These are too few for a pass.", "A lower arrangement may exist. A fragment that is no step's reactant has seldom had such a start.", "Of 161 random states and tops on covered faces, a search twice as long from another seed found one lower by over 0.1 eV for 29 (18%), by 1.12 eV at most, and only a higher one for 25. It found one for 1 of the 2 that had none.", "In 14 random cases with no spin in the narrower cells, VASP's r²SCAN+rVV10 gave the saddles' heights over their two ends within 0.008 eV of this program's on average (1.0% of their mean size), and 0.04 eV at worst."], "outcome": "On the lowest proposed path DFT couldn't converge this step's saddle, so the barrier is only an estimate, which may be too high or too low. The top is no stationary point: DFT relaxed it with its reacting coordinates held where PET-MAD's path was highest, and with springs on any other bond within the adsorbate that was about to part. ", "top_above_the_reactants_eV": {"clean": {"rev-vdW-DF2": 0.32, "r²SCAN+rVV10": 0.32, "optB88-vdW": 0.33, "RPBE": 0.22}}, "top_above_the_free_molecule_eV": {"clean": {"rev-vdW-DF2": -1.42, "r²SCAN+rVV10": -1.52, "optB88-vdW": -1.49, "RPBE": 0.39}}, "in_rev-vdW-DF2": {"apart": {"Ti(N(CH3)2)2Cl2*": "no bond to the slab"}, "at_the_top": {"bonds_to_the_slab_Å": {"N15–Si(s)": [1.84]}, "own_bonds_Å": {"Ti1–N6": 1.86, "C2–N6": 1.46, "N6–C7": 1.46, "C11–N15": 1.47, "N15–C16": 1.47, "Ti1–Cl20": 2.21, "Ti1–Cl21": 2.25}, "bader_charge_e": -0.31, "bader_charges_e": {"Ti1": 1.82, "C2": 0.32, "N6": -1.07, "C7": 0.33, "C11": 0.29, "N15": -1.36, "C16": 0.3, "Cl20": -0.55, "Cl21": -0.58}, "work_function_eV": {"the_layer_alone": 4.95, "with_it": 4.2}, "wavenumbers_cm-1": "61i 39 50 58 73 81 86 98 117 132 143 157 171 175 198 205 212 250 264 282 318 333 350 388 442 483 584 892 940 1019 1031 1044 1062 1095 1100 1116 1122 1201 1234 1380 1383 1402 1408 1410 1418 1419 1427 1428 1435 1448 1453 2886 2891 2895 2901 2934 2946 2950 2978 3020 3025 3042 3044", "to_the_nearest_spectators_Å": ["Ti1–I(l) 2.71", "H17–I(l) 2.79", "H5–I(l) 3.27"]}}, "notes": ["Ti(N(CH3)2)2Cl2* is bound differently on the clean face (Ti to 2 Si and 1 Ti; N to 1 Si (×2)), so the two faces' values are of unlike states.", "The two faces' tops are bound in unlike ways, so their difference includes a change of path.", "In RPBE the reactant lies above the free molecule at this structure, so barriers and rates from that state mean little there."], "doubts": ["The barrier to getting through the layer from the gas has no estimate here, and may be what limits this step."], "notes_on_the_results": {"doubts": ["The top, with the layer, moves an atom of the slab by about 0.92 Å, so it doesn't simply lie on the face as that was cut."]}, "run_times": ["a search for a fragment's layers with the learned potential PET-MAD (90 atoms): 1,979 s on 16 vCPUs (AMD EPYC).", "anneals by molecular dynamics, and relaxations with a learned potential, and not DFT (79 atoms): 85 s on one shared H100.", "relaxations with a learned potential, and not DFT (79 atoms): 1 s on one shared H100.", "rev-vdW-DF2 relaxation of a slab in our DFT code, 5 runs (79 atoms): 54 to 131 s each on 16 vCPUs (AMD EPYC).", "rev-vdW-DF2 single point on a slab in our DFT code, with a search for lower electronic states, 4 runs (79 to 100 atoms): 38 to 411 s each on 16 vCPUs (AMD EPYC).", "a search for a fragment's poses with the learned potential PET-MAD (93 atoms): 564 s on 16 vCPUs (AMD EPYC).", "a search for a step's saddles with the learned potential PET-MAD, 2 runs (93 to 100 atoms): 665 to 2,102 s each on 16 vCPUs (AMD EPYC, Intel Xeon).", "a search for a fragment's poses among spectators with the learned potential PET-MAD (100 atoms): 552 s on 16 vCPUs (AMD EPYC).", "rev-vdW-DF2 search for a saddle and its ends in our DFT code, with the learned potential PET-MAD choosing the steps (100 atoms): 606 s on 16 vCPUs (AMD EPYC).", "r²SCAN+rVV10 single point on a slab in our DFT code, with a search for lower electronic states, 2 runs (79 to 100 atoms): 157 to 173 s each on 16 vCPUs (AMD EPYC).", "optB88-vdW single point on a slab in our DFT code, with a search for lower electronic states, 2 runs (79 to 100 atoms): 47 to 88 s each on 16 vCPUs (AMD EPYC, Intel Xeon).", "RPBE single point on a slab in our DFT code, with a search for lower electronic states, 2 runs (79 to 100 atoms): 82 to 117 s each on 16 vCPUs (Intel Xeon).", "rev-vdW-DF2 force constants of an adsorbate by finite differences in our DFT code, 4 runs (100 atoms): 647 to 1,259 s each on 16 vCPUs (Intel Xeon)."]}